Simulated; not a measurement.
{"formula": "Ca2MgSi2", "space_group": "C2/m", "property": "electric field gradients and quadrupole couplings", "method": {"name": "r²SCAN", "program": "dft", "known_error": "In our tests on 74 crystals, 83 quadrupole couplings of various elements lay typically 10% from the measured ones, and within 25% four times in five, though small ones can be far off."}, "notes": ["The gradients are for atoms at rest. Vzz is the tensor's principal value of largest size. A coupling is the size of eQVzz/h, for the isotope's tabulated quadrupole moment Q (Stone, IAEA, INDC(NDS)-0833, 2021). A site's number counts its element's sites in the structure's order."], "caution": "Some of these results are doubtful; see the notes after them.", "structure": {"cell": {"a": 11.314, "b": 4.492, "c": 10.591, "beta": 119.77}, "sites": [["Ca", "4i", 0.0131, 0, 0.1852], ["Ca", "4i", 0.1803, 0, 0.5999], ["Mg", "4i", 0.2799, 0, 0.1276], ["Si", "4i", 0.3756, 0, 0.9334], ["Si", "4i", 0.4834, 0, 0.6081]], "relaxed_in": "r²SCAN", "starting_structure": "a calculated one from the Alexandria database"}, "values": {"sites": {"Ca1": {"Vzz_1e21_V_per_m2": 2.98, "asymmetry": 0.05, "isotope": "43Ca", "quadrupole_coupling_size_MHz": 2.94, "highest_NQR_line_MHz": 0.631}, "Ca2": {"Vzz_1e21_V_per_m2": -1.65, "asymmetry": 0.3, "isotope": "43Ca", "quadrupole_coupling_size_MHz": 1.63, "highest_NQR_line_MHz": 0.345}, "Mg": {"Vzz_1e21_V_per_m2": -0.54, "asymmetry": 0.8, "Vzz_axis": "at 56° to its shortest bond (to Si)", "isotope": "25Mg", "quadrupole_coupling_size_MHz": 2.58, "highest_NQR_line_MHz": 0.706}, "Si1": {"Vzz_1e21_V_per_m2": 3.58, "asymmetry": 0.26}, "Si2": {"Vzz_1e21_V_per_m2": 3.14, "asymmetry": 0.9}}}, "ground_state": {"method": "r²SCAN", "program": "dft", "energy_above_hull_meV_per_atom": 63, "magnetic_order": "none"}, "notes_on_the_results": {"notes": ["At Ca1, Ca2, Si1 and Si2, a coarser mesh of k-points may change the gradient by up to a quarter, or by 0.04 × 10²¹ V/m² where it is small.", "Where the asymmetry is near 1, Vzz's sign and axis say little."]}, "run_times": {"this_property": ["r²SCAN single point with electric field gradients, 2 runs (10 atoms): 15 s (882 k-points) and 27 s (1,920 k-points) on 16 vCPUs (AMD EPYC)."]}}